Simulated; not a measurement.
{"material": "amorphous SiO₂/largely crystalline HfO₂ with an oxide layer of 75% Ho and 25% Ba", "family": "dipole layers between amorphous silica and largely crystalline hafnia", "design": {"dopant": "Ba", "codopant": "Ho", "share": 75}, "added_cations_1e14_per_cm2": {"Ba": 1.81, "Ho": 5.44}, "method": "Learned potentials made this structure. NEP89 quenched the two films, and PET-MAD relaxed them, and then, with every mass set to 25 u, melted the middle of the stack at 5000 K, held it at 3200 K for 4.5 ps, cooled it to 1400 K in 9 ps and then to 100 K, and relaxed it. r²SCAN in our DFT code at 500 eV (PAW, Γ point, dipole correction) then relaxed it for up to 12 steps, towards 0.12 eV/Å. Atoms tagged 0 stayed where the potentials put them, and those tagged 2 moved as one body. The undoped stacks' and crystalline oxides' values were calculated beforehand in our DFT code, with the same PAW files. A threshold shift is the vacuum step of a blank, which is the same stack with a layer of HfO₂, less this stack's. The learned potential is poor for open 4f shells, so it melted Y in place of Ho, and only the DFT relaxation tells the two apart. There Ho is trivalent, with its 4f electrons held in the core, so their levels are left out of the gap.", "check_against_measurements": "This method missed its check: for six elements, differences between mean shifts were 0.32 V off, where 0.25 was allowed and predicting no change gives 0.44. That supports a large change's direction, and not its size. The other quantities are unchecked. No measured shift was compared for Ba. No measured shift was compared for Ho.", "limits": "There is no silicon channel, gate metal or fixed charge, and the layer was put at the interface by hand. The potentials have no explicit long-range electrostatics. PET-MAD's energies favour large dipoles more than r²SCAN's do, so it probably exaggerates differences between layers. The slab's free faces can set its gap. The melt's height is fixed by an assumed volume for each oxide, which the added thickness mostly repeats.", "note": "This is one small glass. Its step scatters from glass to glass by 0.6 to 1.2 V, depending on the layer, so only the mean of many is a prediction. A state's shares are as our DFT code divides it among the atoms, and another division would give other shares.", "caution": "Some of these results are doubtful; see the notes after them.", "zero_of_the_shifts": "The blank only adds HfO₂ to HfO₂, which should shift nothing, yet its vacuum step lies 0.26 ± 0.05 V from that of the stack with no layer, for an unknown cause. So the zero of these shifts is unsure by about that much, and those from the blank were mostly more negative than the measured ones.", "threshold_shift_of_all_cells_V": {"mean": -0.553, "standard_error": 0.078, "cells": 128, "mean_from_the_stack_with_no_layer": -0.289}, "r2SCAN": {"vacuum_step_hafnia_less_silica_eV": -0.698, "slab_gap_eV": 4.383, "highest_filled_state_shares": {"O": 0.93, "Si": 0.04, "Hf": 0.0, "Ho": 0.0, "Ba": 0.02}, "lowest_empty_state_shares": {"O": 0.4, "Si": 0.01, "Hf": 0.59, "Ho": 0.0, "Ba": 0.0}, "threshold_shift_V": -0.268, "largest_force_left_eV_per_angstrom": 0.115, "dopants": {"Ba": {"effective_coordination_number": 4.87, "oxygen_bond_angstrom": 2.651, "share_of_its_oxygens_on_Si": 0.75, "share_of_its_oxygens_on_Hf": 0.33}, "Ho": {"effective_coordination_number": 5.21, "oxygen_bond_angstrom": 2.247, "share_of_its_oxygens_on_Si": 0.35, "share_of_its_oxygens_on_Hf": 0.65}}, "Si_O_Si_bridges": 41, "oxygens_on_one_Si": 14, "O_O_bonds": 0}, "HSE06_on_that_structure": {"vacuum_step_hafnia_less_silica_eV": -0.785, "slab_gap_eV": 5.447}, "structure_from_the_learned_potentials": {"cell_angstrom": [10.5, 10.5, 29.0], "elements": "O Si Si Si O O O Si O O O O O O O Si O O Si Si O O Si O O Si O O Si O Si O Si O Si O O O Si O O O O O Si Si O O O Si O O O O Si O O Si O O O O O Si O Si O Si Si Si O O O O Hf O O O Hf Hf O Hf O Hf Hf O O Hf O O O O Hf O O O O Hf Hf O O O Hf O O Hf O O O O Hf O Hf Hf O O Hf Hf Hf O O O O O O O O O Hf O O Hf Hf Hf Hf O O O O Hf O O O O Ho Ho O O Ho O Ho Ho O O O O O O Ba O Ba O Ho", "tags": "0001010110010101001110110111000101111000000100001001010101111010110001011212121111122222121211121222222211212221121212112122121111212212112221111111111111111111111", "positions_angstrom": [[7.743, 0.365, 5.47], [9.655, 6.299, 8.089], [7.18, 1.645, 6.345], [8.659, 6.635, 11.062], [1.966, 5.513, 5.672], [2.394, 3.378, 9.566], [10.245, 7.582, 7.304], [2.507, 9.642, 10.266], [3.978, 8.969, 10.616], [6.762, 8.245, 5.276], [7.498, 1.3, 7.923], [1.954, 1.7, 13.063], [8.402, 5.485, 7.438], [6.11, 9.166, 12.21], [0.429, 5.288, 8.01], [7.225, 0.406, 15.056], [3.124, 0.401, 6.697], [3.268, 7.054, 7.434], [0.362, 5.632, 13.189], [2.754, 1.819, 14.48], [7.241, 5.785, 10.98], [9.973, 4.476, 5.719], [5.599, 5.737, 10.963], [4.977, 6.83, 12.028], [5.882, 6.712, 7.263], [4.153, 10.148, 15.936], [8.393, 8.126, 11.597], [7.223, 9.952, 9.978], [1.796, 0.036, 7.566], [5.55, 1.588, 6.146], [4.544, 6.226, 8.021], [0.304, 0.105, 15.048], [3.195, 3.532, 8.113], [9.276, 6.696, 9.584], [0.708, 2.638, 12.631], [7.908, 9.499, 14.68], [9.967, 2.5, 13.66], [1.057, 1.199, 8.461], [6.973, 10.341, 8.472], [4.412, 6.795, 5.136], [4.245, 4.676, 7.639], [9.366, 8.758, 5.284], [4.045, 2.17, 8.222], [5.06, 4.352, 11.541], [7.913, 9.271, 5.865], [8.308, 4.665, 6.041], [7.144, 5.593, 5.237], [2.264, 9.379, 8.612], [3.909, 2.927, 14.3], [2.872, 6.86, 5.857], [5.365, 10.351, 8.114], [4.918, 6.248, 9.581], [7.734, 9.245, 7.514], [1.496, 9.155, 11.412], [6.051, 6.814, 5.651], [1.205, 4.217, 12.8], [7.751, 3.126, 6.015], [7.565, 9.544, 11.536], [5.742, 10.394, 15.672], [3.817, 8.596, 13.33], [3.709, 0.472, 17.217], [1.903, 3.441, 7.101], [9.693, 5.83, 12.026], [0.908, 4.65, 6.578], [3.288, 0.28, 14.68], [4.659, 8.472, 11.991], [0.64, 10.018, 6.595], [0.274, 8.526, 6.104], [4.538, 0.976, 7.264], [1.635, 1.931, 9.852], [1.712, 7.989, 5.466], [8.278, 0.287, 12.158], [5.981, 4.211, 20.153], [2.194, 5.862, 22.042], [10.07, 2.141, 19.656], [10.168, 2.367, 21.836], [1.785, 2.307, 15.662], [2.195, 9.362, 22.045], [10.163, 6.086, 19.782], [2.227, 7.548, 17.154], [3.44, 0.296, 19.757], [7.481, 7.612, 18.491], [0.859, 7.642, 20.263], [3.661, 9.361, 23.443], [6.325, 0.618, 22.341], [7.44, 2.369, 22.043], [4.913, 5.867, 21.859], [6.325, 7.616, 22.341], [3.76, 8.585, 16.148], [4.956, 0.615, 23.815], [3.658, 7.723, 19.019], [7.771, 4.118, 23.86], [10.131, 9.332, 19.694], [8.333, 2.75, 18.924], [0.5, 4.136, 19.91], [7.438, 9.368, 22.046], [8.267, 0.986, 16.239], [3.661, 2.361, 23.443], [8.918, 2.366, 23.424], [10.21, 7.616, 23.79], [7.77, 0.619, 23.858], [10.166, 5.865, 21.836], [3.66, 5.861, 23.441], [4.912, 9.367, 21.86], [5.282, 5.179, 14.515], [10.308, 1.86, 15.769], [2.513, 7.611, 23.859], [0.079, 1.29, 17.802], [2.513, 4.111, 23.859], [4.956, 7.613, 23.816], [1.081, 0.611, 22.324], [6.184, 9.186, 18.204], [9.38, 5.408, 16.458], [1.081, 4.111, 22.321], [8.838, 7.673, 19.983], [2.512, 0.611, 23.864], [4.684, 6.062, 19.686], [8.918, 5.865, 23.423], [1.813, 4.372, 17.973], [3.322, 4.663, 19.418], [10.211, 4.113, 23.792], [8.92, 0.5, 20.015], [10.208, 0.616, 23.791], [4.956, 4.115, 23.817], [0.058, 3.804, 16.894], [4.914, 2.368, 21.86], [6.075, 7.626, 20.256], [6.819, 1.771, 14.262], [2.032, 0.544, 18.335], [2.828, 5.647, 16.835], [2.196, 2.36, 22.045], [7.048, 4.177, 18.402], [1.08, 7.612, 22.321], [8.917, 9.366, 23.423], [4.846, 9.37, 19.725], [7.44, 5.867, 22.044], [1.014, 7.956, 15.633], [7.689, 4.325, 16.358], [7.771, 7.616, 23.858], [6.325, 4.117, 22.342], [10.166, 9.366, 21.836], [5.732, 2.769, 17.722], [2.394, 2.514, 18.516], [8.788, 9.296, 18.098], [4.388, 2.442, 19.625], [7.44, 0.64, 18.425], [8.32, 7.212, 16.57], [2.648, 0.791, 10.408], [1.725, 8.914, 13.594], [5.998, 0.625, 20.124], [3.676, 4.948, 13.2], [5.791, 3.342, 15.475], [1.104, 9.19, 18.092], [10.017, 5.54, 14.572], [0.586, 6.203, 17.942], [0.487, 2.307, 11.022], [8.595, 5.551, 18.589], [6.01, 6.045, 18.141], [6.059, 7.543, 15.009], [1.622, 6.631, 13.198], [7.771, 2.59, 12.002], [0.913, 0.563, 20.176], [9.637, 9.088, 16.083]]}, "structure_after_r2SCAN": {"cell_angstrom": [10.5, 10.5, 29.0], "elements": "O Si Si Si O O O Si O O O O O O O Si O O Si Si O O Si O O Si O O Si O Si O Si O Si O O O Si O O O O O Si Si O O O Si O O O O Si O O Si O O O O O Si O Si O Si Si Si O O O O Hf O O O Hf Hf O Hf O Hf Hf O O Hf O O O O Hf O O O O Hf Hf O O O Hf O O Hf O O O O Hf O Hf Hf O O Hf Hf Hf O O O O O O O O O Hf O O Hf Hf Hf Hf O O O O Hf O O O O Ho Ho O O Ho O Ho Ho O O O O O O Ba O Ba O Ho", "tags": "0001010110010101001110110111000101111000000100001001010101111010110001011212121111122222121211121222222211212221121212112122121111212212112221111111111111111111111", "positions_angstrom": [[7.743, 0.365, 5.47], [9.655, 6.299, 8.089], [7.18, 1.645, 6.345], [8.654, 6.701, 11.029], [1.966, 5.513, 5.672], [2.402, 3.393, 9.56], [10.245, 7.582, 7.304], [2.529, 9.678, 10.238], [4.041, 9.088, 10.522], [6.762, 8.245, 5.276], [7.498, 1.3, 7.923], [1.745, 1.711, 12.972], [8.402, 5.485, 7.438], [6.164, 9.361, 12.156], [0.429, 5.288, 8.01], [6.99, 0.605, 14.802], [3.124, 0.401, 6.697], [3.268, 7.054, 7.434], [0.391, 5.702, 13.075], [2.514, 1.981, 14.388], [7.236, 5.856, 10.973], [9.973, 4.476, 5.719], [5.59, 5.869, 10.971], [5.035, 7.026, 11.996], [5.882, 6.712, 7.263], [3.995, 10.218, 15.876], [8.4, 8.173, 11.605], [7.275, 9.999, 9.966], [1.796, 0.036, 7.566], [5.55, 1.588, 6.146], [4.544, 6.226, 8.021], [0.054, 0.396, 14.957], [3.195, 3.532, 8.113], [9.232, 6.768, 9.54], [0.563, 2.714, 12.499], [7.69, 9.69, 14.56], [9.747, 2.701, 13.425], [1.057, 1.199, 8.461], [6.973, 10.341, 8.472], [4.412, 6.795, 5.136], [4.245, 4.676, 7.639], [9.366, 8.758, 5.284], [4.045, 2.17, 8.222], [5.013, 4.491, 11.514], [7.913, 9.271, 5.865], [8.308, 4.665, 6.041], [7.144, 5.593, 5.237], [2.264, 9.379, 8.612], [3.737, 2.99, 14.124], [2.872, 6.86, 5.857], [5.365, 10.351, 8.114], [4.906, 6.325, 9.572], [7.734, 9.245, 7.514], [1.524, 9.132, 11.349], [6.051, 6.814, 5.651], [1.169, 4.259, 12.678], [7.751, 3.126, 6.015], [7.653, 9.63, 11.526], [5.5, 10.714, 15.506], [3.857, 8.897, 13.217], [3.621, 0.193, 17.375], [1.903, 3.441, 7.101], [9.747, 5.905, 11.907], [0.908, 4.65, 6.578], [2.967, 0.47, 14.836], [4.726, 8.665, 11.914], [0.64, 10.018, 6.595], [0.274, 8.526, 6.104], [4.538, 0.976, 7.264], [1.614, 1.956, 9.828], [1.712, 7.989, 5.466], [8.45, 0.348, 12.074], [5.692, 4.505, 19.801], [1.88, 6.154, 21.699], [9.706, 2.435, 19.349], [9.853, 2.659, 21.492], [1.491, 2.667, 15.414], [1.88, 9.654, 21.702], [9.899, 6.345, 19.454], [1.98, 7.744, 16.942], [3.091, 0.667, 19.673], [7.198, 7.883, 18.192], [0.567, 7.924, 19.914], [3.346, 9.653, 23.099], [6.01, 0.91, 21.997], [7.126, 2.661, 21.7], [4.598, 6.159, 21.515], [6.01, 7.908, 21.998], [3.576, 8.65, 15.845], [4.641, 0.907, 23.472], [3.339, 7.969, 18.695], [7.456, 4.41, 23.516], [9.814, 9.612, 19.364], [7.987, 3.001, 18.606], [0.268, 4.383, 19.603], [7.123, 9.66, 21.702], [7.932, 1.385, 15.948], [3.346, 2.653, 23.099], [8.603, 2.658, 23.08], [9.895, 7.909, 23.447], [7.455, 0.911, 23.515], [9.851, 6.158, 21.492], [3.345, 6.153, 23.097], [4.598, 9.659, 21.516], [5.057, 5.263, 14.408], [10.014, 2.132, 15.57], [2.198, 7.903, 23.516], [-0.16, 1.561, 17.579], [2.198, 4.403, 23.515], [4.641, 7.905, 23.472], [0.766, 0.904, 21.98], [5.939, 9.432, 17.869], [9.177, 5.632, 16.234], [0.766, 4.403, 21.977], [8.56, 7.939, 19.659], [2.198, 0.903, 23.52], [4.406, 6.324, 19.358], [8.603, 6.157, 23.08], [1.597, 4.543, 17.687], [3.048, 4.887, 19.15], [9.896, 4.405, 23.448], [8.59, 0.769, 19.691], [9.893, 0.908, 23.448], [4.641, 4.407, 23.473], [-0.243, 4.012, 16.769], [4.599, 2.66, 21.516], [5.747, 7.923, 19.903], [6.591, 1.849, 13.834], [1.769, 0.784, 18.166], [2.578, 5.866, 16.591], [1.881, 2.652, 21.701], [6.747, 4.446, 18.042], [0.765, 7.904, 21.977], [8.602, 9.658, 23.08], [4.491, 9.713, 19.315], [7.125, 6.159, 21.7], [0.825, 8.168, 15.354], [7.471, 4.558, 16.035], [7.456, 7.908, 23.514], [6.01, 4.409, 21.998], [9.851, 9.658, 21.492], [5.468, 2.987, 17.38], [2.347, 2.699, 17.999], [8.504, 9.585, 17.769], [4.157, 2.704, 19.316], [7.14, 0.897, 18.089], [8.144, 7.427, 16.319], [2.622, 0.828, 10.41], [1.768, 8.976, 13.497], [5.68, 0.914, 19.738], [3.523, 4.984, 13.068], [5.688, 3.4, 15.177], [0.816, 9.46, 17.771], [10.023, 5.667, 14.431], [0.316, 6.456, 17.62], [0.404, 2.373, 10.89], [8.315, 5.766, 18.331], [5.736, 6.326, 17.791], [5.882, 7.574, 14.858], [1.703, 6.65, 13.09], [7.683, 2.588, 11.673], [0.585, 0.855, 19.864], [9.483, 9.28, 15.848]]}, "notes_on_the_results": {"known_limit": "Where our DFT code holds a lanthanide's 4f shell in the core, it uses pslibrary's PAW files with an added f projector. That projector was set by agreement with VASP, so a repeat in VASP isn't wholly independent. "}, "run_times": ["melt and quench of 2 cells with the learned potential PET-MAD, 64 runs (163 atoms): 2,783 to 5,676 s each on 4 vCPUs (AMD EPYC, Intel Xeon).", "r²SCAN relaxation in our DFT code, 128 runs (163 atoms): 131 to 1,271 s each on 16 vCPUs (AMD EPYC, Intel Xeon).", "HSE06 single point in our DFT code, 4 runs (163 atoms): 660 to 1,453 s each on 16 vCPUs (Intel Xeon)."]}